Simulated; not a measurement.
{"formula": "Tl2U3NpO12", "space_group": "R-3m", "property": "effective masses", "method": {"name": "r²SCAN without spin–orbit coupling or phonons, as the bare bands' conductivity masses, averaged over each edge's carriers at 300 K", "program": "The DFT code and BoltzTraP2 26.3.1"}, "notes": ["A carrier's mass is the harmonic mean over directions.", "The distance to the next band is the least at one k-point, among the states within 0.1 eV of the edge.", "A density-of-states mass is that of one band with both spins which would hold as many carriers.", "The moments are held in their order, which a real crystal may have lost at 300 K. Another order, even of nearly the same energy, can halve or double a heavy mass.", "Values are capped at 50 mₑ. A heavier mass is only rough, and the interpolation's noise can make it far too light.", "In reality an actinide's 5f bands are much changed by spin–orbit coupling and by correlation, which are left out, so the figures for any edge that is made of them are only a rough guide.", "Coordinates of k are in the reciprocal axes of the conventional cell.", "The remaining notes are on the crystal's structure and ground state.", "A partly filled 5f shell has several states in r²SCAN, and a calculation can end in one that is up to 0.1 eV per atom above the lowest, with another gap and another ranking of the magnetic orders.", "The ground state's moments on neptunium are the spins alone, without the orbital moments that spin–orbit coupling brings. The real moments on neptunium, and their order, may be quite different, or they may vanish.", "r²SCAN puts the filled 5f levels of neptunium too high and the empty ones too low, so the real gap may be much wider than r²SCAN's, as it was by 1.5 to 2 eV in our tests of three dioxides.", "The ground state's two gaps alone don't show whether spin–orbit coupling has inverted the bands.", "With spin–orbit coupling a gap in r²SCAN is usually too narrow, unless the bands are inverted, so it needn't be nearer the real one than the gap without.", "r²SCAN can choose the wrong magnetic order, or give one to a crystal that really has none."], "caution": "Some of these results are doubtful; see the notes after them.", "structure": {"cell": {"a": 8.026, "c": 19.399}, "sites": [["Tl", "6c", 0, 0, 0.3174], ["U", "9d", 0.5, 0, 0.5], ["Np", "3a", 0, 0, 0], ["O", "18h", 0.1191, 0.8809, 0.19], ["O", "18h", 0.1312, 0.8688, 0.934]], "relaxed_in": "r²SCAN", "starting_structure": "a calculated one from the Alexandria database"}, "values": {"electron_mass_mₑ": 17, "electron_masses_by_direction_mₑ": {"in the ab plane": 14, "along c": 26}, "electron_density_of_states_mass_mₑ": 6.9, "effective_density_of_conduction_states_at_300_K_per_cm3": 4.5e+20, "conduction_bottom_at": "zone-boundary point k = (0, 0, 1.5)", "distance_to_the_next_conduction_band_of_its_spin_eV": 0.02, "distance_to_the_conduction_bottom_of_the_other_spin_eV": 0.02, "hole_mass_mₑ": "over 50", "hole_masses_by_direction_mₑ": {"in the ab plane": "over 50", "along c": "over 50"}, "hole_density_of_states_mass_mₑ": 15, "effective_density_of_valence_states_at_300_K_per_cm3": 1.5e+21, "valence_top_at": "zone-boundary point k = (0.5, 0, 0.5)", "distance_to_the_next_valence_band_of_its_spin_eV": 0.03, "distance_to_the_valence_top_of_the_other_spin_eV": 1.68}, "ground_state": {"method": "r²SCAN", "program": "dft", "energy_above_hull_meV_per_atom": 72, "magnetic_order": "ferromagnetic", "kind_of_order_is_decided_in_this_method": false}, "notes_on_the_results": {"notes": ["Holes, whose edge lies at the zone-boundary point k = (0.5, 0, 0.5): 110 mₑ in the ab plane and 67 along c, with a harmonic mean of 91. Their density-of-states mass, that of one band with both spins which would hold as many carriers as all their valleys do, is 15.4 mₑ. At the edge's own wavevector, the next band of its spin lies 0.08 eV lower. Among the states within 0.1 eV of the edge, that vertical distance falls to about 0.03 eV. The other spin's edge lies about 1.68 eV lower.", "The gap of these bands, 0.53 eV, is well under HSE06's, 2.71, so their edges may be other states than the real ones, or have other shapes.", "The remaining notes are on the crystal's structure and ground state.", "The magnetic order is undecided, since the lowest states are too close to rank with confidence. The spins lie 8.0 Å or more apart and hardly couple, so they would be paramagnetic at all but the lowest temperatures."], "on_the_method": {"known_error": "We have no test on magnets or on bands as narrow as its electrons' and holes', whose masses depend strongly on the functional, and whose real carriers often hop as small polarons."}}, "run_times": {"this_property": ["r²SCAN single point with band energies, 4 runs (18 atoms, 5×5×5 k-mesh, spin-polarised): from 30 s (bands at 26 k-points) to 2.3 min (bands at 320 k-points) on 16 vCPUs (Intel Xeon), summing to 5.8 min.", "BoltzTraP2, band interpolation and Boltzmann transport (18 atoms, 13 bands, 26 irreducible k-points): 8 s on 4 vCPUs (AMD EPYC).", "Together these used 93 vCPU-minutes."]}}